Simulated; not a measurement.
{"formula": "Cs2PbF8", "space_group": "C2/m", "property": "electric field gradients and quadrupole couplings", "method": {"name": "r²SCAN", "program": "dft", "known_error": "In our tests on 74 crystals, 83 quadrupole couplings of various elements lay typically 10% from the measured ones, and within 25% four times in five, though small ones can be far off."}, "notes": ["The gradients are for atoms at rest. Vzz is the tensor's principal value of largest size. A coupling is the size of eQVzz/h, for the isotope's tabulated quadrupole moment Q (Stone, IAEA, INDC(NDS)-0833, 2021). A site's number counts its element's sites in the structure's order.", "Spin–orbit coupling is left out, which can move the gradients at and beside Pb. In our tests it moved some heavy elements' by next to nothing, and Bi's in Bi₂Se₃ by over half.", "We haven't compared a gradient at Pb with measurement, so the known error doesn't cover it.", "The remaining notes are on the crystal's structure and ground state.", "The gap of a halide in r²SCAN is typically 25 to 35% too narrow, by our tests."], "structure": {"cell": {"a": 13.089, "b": 7.685, "c": 7.344, "beta": 122}, "sites": [["Cs", "4i", 0.2132, 0, 0.7803], ["Pb", "2a", 0, 0, 0], ["F", "4i", 0.0472, 0, 0.3185], ["F", "4i", 0.4889, 0, 0.896], ["F", "8j", 0.1309, 0.1848, 0.0608]], "relaxed_in": "r²SCAN", "starting_structure": "a calculated one from the Alexandria database"}, "values": {"sites": {"Cs": {"Vzz_1e21_V_per_m2": -2.9, "asymmetry": 0.4, "Vzz_axis": "at 46° to its shortest bond (to F)", "isotope": "133Cs", "quadrupole_coupling_size_MHz": 0.241, "highest_NQR_line_MHz": 0.051}, "Pb": {"Vzz_1e21_V_per_m2": -6.93, "asymmetry": 0.48}, "F1": {"Vzz_1e21_V_per_m2": 13.1, "asymmetry": 0.02}, "F2": {"Vzz_1e21_V_per_m2": 62.9, "asymmetry": 0.03}, "F3": {"Vzz_1e21_V_per_m2": 13.5, "asymmetry": 0.06}}}, "ground_state": {"method": "r²SCAN", "program": "dft", "energy_above_hull_meV_per_atom": 60, "magnetic_order": "none"}, "run_times": {"this_property": ["r²SCAN single point with electric field gradients (11 atoms, 5×5×5 k-mesh): 30 s on 4 vCPUs (Intel Xeon)."]}}